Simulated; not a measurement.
{"formula": "LaB2O4Cl", "space_group": "P-1", "property": "surface energy and band edges", "of": {"face": "(0 1 1)", "termination": "O, with BO at 0.66 Å beneath it as cut"}, "method": {"name": "r²SCAN on a slab, with HSE06 for the band edges that are marked so", "program": "dft", "known_error": "In our tests on ten faces, ionisation energies were on average 0.4 eV off in HSE06 and 0.8 in r²SCAN, and up to 1.1 and 1.7 too low (MgO), and seven faces' affinities 0.3 and 0.4 eV off on average, and up to 0.9 and 1.2; the surface energy is untested."}, "notes": ["The band edges are the crystal's own, and leave out the face's states in the gap.", "The cut breaks 14.7 La–O (2.66 to 2.86 Å) and 4.9 B–Cl (2.86 Å) bonds per nm², for the two new faces together.", "The slab is bare and stoichiometric. A learned potential (PET-OMat) chose its cut and starting positions, from which r²SCAN relaxed it, with its middle held. A reconstruction may have been missed.", "The remaining notes are on the crystal's structure and ground state.", "The gap in r²SCAN is typically 20 to 30% too narrow, by our tests."], "caution": "Some of these results are doubtful; see the notes after them.", "values": {"surface_energy_J_per_m2": 0.52, "ionisation_energy_eV": 7.42, "electron_affinity_eV": 2.45, "ionisation_energy_hse06_eV": 8.02, "electron_affinity_hse06_eV": 1.36, "gap_at_face_eV": 4.86, "filled_surface_states_above_valence_top_eV": 0.11, "tensile_surface_stress_averaged_over_directions_N_per_m": -0.4, "outer_atoms_move_out_from_slab_middle_A": {"O": -0.23}}, "structure": {"cell": {"a": 4.238, "b": 6.629, "c": 8.203, "alpha": 82.04, "beta": 89.29, "gamma": 72.12}, "sites": [["La", "2i", 0.2137, 0.0321, 0.2219], ["B", "2i", 0.1662, 0.3502, 0.8539], ["B", "2i", 0.4368, 0.4378, 0.1919], ["O", "2i", 0.0992, 0.4649, 0.1756], ["O", "2i", 0.1617, 0.1547, 0.9201], ["O", "2i", 0.366, 0.7626, 0.7926], ["O", "2i", 0.4773, 0.3752, 0.8199], ["Cl", "2i", 0.1479, 0.2028, 0.543]], "relaxed_in": "r²SCAN", "starting_structure": "a measured one from the Crystallography Open Database", "slab": {"atoms": 48, "thickness_A": 16.0, "surface_cell": {"a": 4.24, "b": 9.81, "gamma": 78.6}}}, "ground_state": {"method": "r²SCAN", "program": "dft", "energy_above_hull_meV_per_atom": 0, "magnetic_order": "none"}, "notes_on_the_results": {"notes": ["The surface stress isn't converged with thickness: a thinner slab gives 0.0 N/m."]}, "run_times": {"this_property": ["The learned potential PET-OMat, first guess at the structure, which DFT may not use (16 atoms): 14 s on 4 vCPUs (Intel Xeon).", "The learned potential PET-OMat, screening and relaxations of candidate slabs, 3 runs (at most 128 atoms): from 99 s (1 face) to 14 min (17 faces) on 16 vCPUs (AMD EPYC), summing to 17 min.", "r²SCAN relaxation in a fixed cell (32 atoms, 12 k-points, cell with vacuum, 7 steps): 39 s on 4 vCPUs (Intel Xeon 6975P-C).", "r²SCAN relaxation in a fixed cell, 5 runs (cell with vacuum): from 15 s (32 atoms, 8 k-points, 8 steps) to 57 s (48 atoms, 8 k-points, 10 steps) on 16 vCPUs, summing to 2.6 min.", "r²SCAN single point, 9 runs: from 11 s (16 atoms, 60 k-points) to 38 s (32 atoms, 15 k-points, cell with vacuum) on 4 vCPUs, summing to 3.5 min.", "r²SCAN single point, 3 runs (48 atoms, cell with vacuum): from 20 s (20 k-points) to 30 s (15 k-points) on 16 vCPUs (Intel Xeon), summing to 78 s.", "r²SCAN single point with band energies, 3 runs (48 atoms, cell with vacuum): from 23 s (15 k-points, bands at 35 k-points) to 50 s (20 k-points, bands at 35 k-points) on 16 vCPUs, summing to 1.7 min.", "r²SCAN single point with band energies, 2 runs (16 atoms, bands at 1 k-point): 13 s (30 k-points) and 15 s (40 k-points) on 4 vCPUs (Intel Xeon).", "HSE06 single point with band energies (16 atoms, 30 k-points, bands at 2 k-points): 31 s on 16 vCPUs (Intel Xeon).", "HSE06 single point, 3 runs (32 atoms, 6 k-points, cell with vacuum): 26 to 65 s each on 16 vCPUs (Intel Xeon), summing to 2.5 min.", "Together these used 7.3 vCPU-hours.", "These runs were for 3 cuts of its faces together."]}}